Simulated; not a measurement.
{"formula": "CsGdTe2", "space_group": "R-3m", "property": "altermagnetism and spin splitting", "method": {"name": "r²SCAN+rVV10", "program": "dft", "known_error": "Its classing of a given order agreed with a second analysis for all 137 antiferromagnets in our tests, so it is as sure as the calculated order and structure."}, "notes": ["These values belong to the calculated collinear order, which may well not be the real one, and another order would have others.", "The values leave out spin–orbit coupling.", "The remaining notes are on the crystal's structure and ground state.", "The gap in r²SCAN+rVV10 is typically 20 to 30% too narrow, by our tests.", "With spin–orbit coupling a gap in r²SCAN+rVV10 is usually too narrow, so it needn't be nearer the real one than the gap without.", "r²SCAN+rVV10 can choose the wrong magnetic order, or give one to a crystal that really has none."], "structure": {"cell": {"a": 4.541, "c": 26.573}, "sites": [["Cs", "3a", 0, 0, 0], ["Gd", "3b", 0, 0, 0.5], ["Te", "6c", 0, 0, 0.2309]], "relaxed_in": "r²SCAN+rVV10", "starting_structure": "a calculated one from the Alexandria database"}, "values": {"is_altermagnet": false, "largest_spin_moment_within_a_sphere_μB": 7.03}, "ground_state": {"method": "r²SCAN+rVV10", "program": "dft", "energy_above_hull_meV_per_atom": 0, "magnetic_order": "antiferromagnetic"}, "notes_on_the_results": {"notes": ["In the calculated order, spins are opposed in 2/3 of the Gd–Gd pairs at 4.54 Å. The real crystal's pattern can be another.", "It isn't an altermagnet, since a translation takes one spin's atoms to the other's, which makes the two spins' bands the same at every k-point. None of the orders that were searched is one."]}}